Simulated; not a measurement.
{"formula": "CaB6O10", "space_group": "P2_1/c", "property": "vacancy", "of": {"defect": "O vacancy", "site": ["O", "4e", 0.3741, 0.6382, 0.3966], "charge": 0}, "method": {"name": "r²SCAN supercell, relaxed in a fixed cell", "program": "dft", "known_error": "In 25 pure metals the vacancy's energy was 0.3 eV from the measured one on average and up to 1.1 eV off, and O's in twelve oxides 0.8 eV and up to 1.9; no alloy or metallic compound was checked, and of magnetic compounds only two oxides, whose O vacancies were 0.3 and 0.9 eV too high."}, "notes": ["It is in a supercell of 136 atoms that repeats every 9.9 Å.", "In the compound the chemical potential of O is at most its element's, and wherever it is lower, the vacancy costs less by as much.", "Only the neutral defect was calculated, though in a crystal with a gap a charged one may cost less.", "An element's sites are numbered in the order in which the structure lists them.", "The remaining notes are on the crystal's structure and ground state.", "The gap in r²SCAN is typically 20 to 30% too narrow, by our tests."], "structure": {"cell": {"a": 9.81, "b": 8.715, "c": 9.094, "beta": 116.8}, "sites": [["Ca", "4e", 0.2208, 0.1155, 0.4611], ["B", "4e", 0.0824, 0.0254, 0.7641], ["B", "4e", 0.0815, 0.735, 0.3776], ["B", "4e", 0.2167, 0.53, 0.5624], ["B", "4e", 0.3251, 0.5542, 0.2532], ["B", "4e", 0.4433, 0.1199, 0.2808], ["B", "4e", 0.4981, 0.2277, 0.0596], ["O", "4e", 0.0237, 0.6331, 0.2495], ["O", "4e", 0.0509, 0.6124, 0.8504], ["O", "4e", 0.1547, 0.0768, 0.9362], ["O", "4e", 0.169, 0.6822, 0.5344], ["O", "4e", 0.1961, 0.033, 0.6982], ["O", "4e", 0.3189, 0.0064, 0.219], ["O", "4e", 0.3741, 0.6382, 0.3966], ["O", "4e", 0.4048, 0.549, 0.1632], ["O", "4e", 0.4216, 0.2308, 0.1531], ["O", "4e", 0.4302, 0.1902, 0.4192]], "relaxed_in": "r²SCAN", "starting_structure": "a calculated one from the Materials Project"}, "values": {"formation_energy_with_its_atom_put_in_its_element_eV": 5.77, "the_same_with_no_atom_moved_eV": 7.02, "element_as": "O₂ molecules", "change_of_net_moment_muB": 0.0}, "ground_state": {"method": "r²SCAN", "program": "dft", "energy_above_hull_meV_per_atom": 0, "magnetic_order": "none"}, "notes_on_the_results": {"notes": ["Of the sites that DFT relaxed, the cheapest is O7.", "Relaxing moves the nearest atoms: 2 B by 0.14 to 0.24 Å inwards. The distances that shorten by 0.4 Å or more, to under 3.6 Å, are 1 B–B from 2.35 to 1.78 Å, 1 Ca–O from 3.76 to 3.29 Å, 2 B–O from 3.62 to 3.03 Å and 1 O–O from 3.92 to 3.44 Å.", "The crystal's gap in r²SCAN is 6.48 eV, and the vacancy leaves 2.0 electrons in it, about 0.6 eV above the valence band, and 2.0 empty states in it, about 5.7 eV above the valence band.", "A learned potential (PET-OMat) gave DFT its first guesses, and found no other low minimum by pushing the atoms around this vacancy. From the undistorted crystal, DFT reached the same energy. Also relaxed: O5, 0.23 eV higher (its largest move is O's 1.10 Å, its shortest new contact is B–B at 1.82 Å and its highest filled level lies about 1.1 eV above the valence band); O9, 0.29 eV higher (its largest move is O's 0.53 Å, its shortest new contact is B–B at 1.90 Å and its highest filled level lies about 1.2 eV above the valence band); O10, 0.31 eV higher (its largest move is O's 0.43 Å, its shortest new contact is B–B at 1.90 Å and its highest filled level lies about 0.8 eV above the valence band); O4, 0.47 eV higher; O1, 0.49 eV higher; O8, 0.54 eV higher; O2, 0.60 eV higher; O6, 0.68 eV higher; O3, 0.77 eV higher."]}, "run_times": {"this_property": ["The learned potential PET-OMat, relaxations of a supercell with a vacancy (135 atoms, 10 defect positions): 8.8 min on 16 vCPUs (AMD EPYC).", "r²SCAN relaxation in a fixed cell, 21 runs (4 k-points): from 26 s (135 atoms, 5 steps) to 53 s (135 atoms, 12 steps) on 16 vCPUs (AMD EPYC), summing to 12 min.", "r²SCAN single point, 52 runs: from 13 s (68 atoms, 24 k-points) to 47 s (135 atoms, 4 k-points, spin-polarised) on 16 vCPUs (AMD EPYC), summing to 28 min.", "r²SCAN single point (68 atoms, 8 k-points): 18 s on 4 vCPUs (AMD EPYC).", "Together these used 13 vCPU-hours.", "Its runs, timed or not, include those on the perfect crystal, but not any shared ones behind its element's energy."]}}